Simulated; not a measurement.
{"formula": "ErPt2", "space_group": "Fd-3m", "property": "relaxed structure and ground state", "method": {"name": "OFR2", "program": "VASP 6.6.1", "in_general": "The crystal is relaxed with density functional theory in VASP, a plane-wave PAW code, using OFR2, a meta-GGA functional that takes the density's Laplacian in place of the orbitals' kinetic energy, with spin. DFT starts from a learned potential's guess (PET-MAD or PET-OMat) where that lies near the starting structure, and from the starting structure too where the guess goes far. A few collinear magnetic orders are tried wherever a moment survives, and the relaxation keeps the starting symmetry unless such an order lowers it. All this is at 0 K, for perfectly ordered crystals, without zero-point energy, spin–orbit coupling, a Hubbard U or long-range dispersion forces. VASP gives the energies, forces and stresses, and our own optimiser moves the atoms and the cell, with the stress corrected for the finite cutoff. In our tests 14 of 17 magnets with up to four atoms gave a result, for 4 to 38 core-hours each, and most larger ones hadn't after three hours on 16 CPUs. Its stress missed its energy's slope by enough to move the volumes of elemental H, Mn and Fe by 4 to 5%, and its forces on Zr were noisy by up to 0.08 eV/Å. Two elements that it doesn't take here converged in it to energies that seem too low by over 0.1 eV per atom, and a compound could do the same.", "caveats": ["Holding 4f in the core can leave false steps in formation energy against La and Lu, which keep it in the valence. We haven't measured them in OFR2. A frozen 4f shell overstates the lanthanides' contraction. In our r²SCAN tests against measured cells, insulators' volumes were typically 2% too large with Pr or Nd and 1 to 2% too small with Dy to Tm, against 0.5% too large with Y, La or Lu.", "In our tests this functional took one or more elements, which it isn't run on, to energies that seem too low by over 0.1 eV per atom. A compound could do the same.", "Our PAW files hold the 4f electrons of Er in the core, as those of a trivalent ion, so its 4f moments and levels are left out unless a method treats that shell by name."]}, "notes": ["Er is calculated as trivalent, with its 4f electrons held in the core, so their moment and levels are left out.", "Holding 4f in the core can leave false steps in formation energy against La and Lu, which keep it in the valence. We haven't measured them in OFR2. A frozen 4f shell overstates the lanthanides' contraction. In our r²SCAN tests against measured cells, insulators' volumes were typically 2% too large with Pr or Nd and 1 to 2% too small with Dy to Tm, against 0.5% too large with Y, La or Lu."], "values": {"volume_Å3_per_atom": 18.01, "density_g_per_cm3": 17.13, "formation_energy_eV_per_atom": -1.154, "band_gap_eV": 0.0, "magnetic_order_without_4f_moments": "none"}, "structure": {"origin_choice": 2, "cell": {"a": 7.561}, "sites": [["Er", "8a", 0.125, 0.125, 0.125], ["Pt", "16d", 0.5, 0.5, 0.5]], "relaxed_in": "OFR2", "starting_structure": "a measured one from the Crystallography Open Database", "before_relaxation": {"space_group": "Fd-3m", "origin_choice": 2, "cell": {"a": 7.575}, "sites": [["Er", "8a", 0.125, 0.125, 0.125], ["Pt", "16d", 0.5, 0.5, 0.5]]}}, "measured": ["Measured at an unlisted temperature: a = 7.575 Å (Transactions of the Metallurgical Society of AIME 236, 1509, 1966; COD 1524291). The relaxed volume is 0.6% smaller."], "notes_on_the_results": {"notes": ["Relaxed ErPt₂: space group Fd-3m, 6 atoms in the primitive cell, 18.01 Å³ per atom, 17.13 g/cm³", "Neighbours: Er has 12 Pt at 3.13 Å and 4 Er at 3.27 Å. Pt has 6 Pt at 2.67 Å and 6 Er at 3.13 Å [icosahedron].", "Formation energy: −1.154 eV per atom, from hcp Er (space group P6_3/mmc) and fcc Pt (space group Fm-3m).", "Magnetism: no moments. No lower state came from starting with parallel spins. Er's 4f moment is left out, since its 4f electrons are held in the core.", "Band gap (OFR2): none, so it is a metal. The density of states at the Fermi level, averaged over about 0.1 eV, is 0.55 per eV per atom."]}, "run_times": {"this_calculation": ["VASP, OFR2 single point, 4 runs (6 atoms): from 75 s (4×4×4 k-mesh, spin-polarised, light settings) to 3.0 min (6×6×6 k-mesh, spin-polarised, light settings) on 4 vCPUs, summing to 7.9 min.", "The learned potential PET-OMat, finite-difference Hessian to precondition DFT's relaxation (6 atoms): 7 s on 4 vCPUs (AMD EPYC).", "VASP, OFR2 relaxation (6 atoms, 6×6×6 k-mesh, 2 steps): 1.8 min on 4 vCPUs (Intel Xeon).", "VASP, OFR2 single point with band energies (6 atoms, 432 k-points, bands at 45 k-points): 2.9 min on 4 vCPUs (AMD EPYC).", "Together these used 51 vCPU-minutes."]}}